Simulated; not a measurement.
{"series": "Capture at the levels of F_O–v_Hf in Hf₀.₅Zr₀.₅O₂ in hafnia's polar orthorhombic form, with Hf and Zr in alternate (001) planes", "what_changes": "the charge", "about": "These values are gathered from the members' own records, and the series may have further members that aren't given here. A pair of members is compared in the methods that have both. The methods disagree on it if two put it in opposite orders, each by more than any stated margin, and it's otherwise too close to tell if one is within that margin. Signs are counted likewise. A percentage is null where the mean size is within the margin. Agreement between methods doesn't show that they're right.", "quantities": [{"quantity": "the level above the valence band, in eV", "methods_and_checks": ["DFT, in supercells of 120 to 224 sites, with the screened hybrid HSE06, r²SCAN with 1/ε∞ of exact exchange (DD-r²SCAN), the middle-range hybrid HISS and plain r²SCAN. Each has its own band edges and its own curves, along the line between the two charges' minima. A small v is a vacancy. HSE06's levels passed their lab check, missing 55 measured ones, mostly in Si, Ge and GaN, by 0.13 eV on average (10% of the gap), while HISS's and r²SCAN's failed it. HSE06's differences within a host missed by 0.14 eV, nearly their own mean size, its only three in oxides were about 0.4 eV too shallow, and no gate oxide or silicon nitride was checked."], "members": [{"member": "(0/-1)", "note": "It lies on site 1 of O's 4 kinds (1 Hf and 2 Zr at a mean 2.11 Å in the crystal). -1 is never the stable charge.", "HSE06": 1.76, "DD-r²SCAN": 2.1, "HISS": 2.27, "r²SCAN": 0.97}, {"member": "(-2/-3)", "note": "It lies on site 2 of O's 4 kinds (2 Hf and 1 Zr at a mean 2.11 Å in the crystal). -2 is never the stable charge. Its own record has further notes.", "HSE06": 1.4, "DD-r²SCAN": 1.8, "HISS": 1.96, "r²SCAN": 0.7}], "agreement": {"margin": 0.03, "all methods": {"on_each_member's_sign": {"disagree": 0}, "on_each_pair's_order": {"disagree": 0}}, "DD-r²SCAN against HSE06": {"on_each_member's_sign": {"disagree": 0}, "on_each_pair's_order": {"disagree": 0}, "mean_difference": 0.37, "mean_absolute_difference_as_percent_of_the_mean_size": 23.4, "mean_absolute_difference_in_changes_between_members_as_percent_of_their_mean_size": 16.7}, "HISS against HSE06": {"on_each_member's_sign": {"disagree": 0}, "on_each_pair's_order": {"disagree": 0}, "mean_difference": 0.535, "mean_absolute_difference_as_percent_of_the_mean_size": 33.9, "mean_absolute_difference_in_changes_between_members_as_percent_of_their_mean_size": 13.9}, "r²SCAN against HSE06": {"on_each_member's_sign": {"disagree": 0}, "on_each_pair's_order": {"disagree": 0}, "mean_difference": -0.745, "mean_absolute_difference_as_percent_of_the_mean_size": 47.2, "mean_absolute_difference_in_changes_between_members_as_percent_of_their_mean_size": 25.0}}}, {"quantity": "the mean of the two charges' relaxation energies, in eV", "methods_and_checks": ["DFT, in supercells of 120 to 224 sites, with the screened hybrid HSE06, r²SCAN with 1/ε∞ of exact exchange (DD-r²SCAN), the middle-range hybrid HISS and plain r²SCAN. Each has its own band edges and its own curves, along the line between the two charges' minima. A small v is a vacancy. These missed their lab check: 20 in HSE06, mostly in GaN, were too large by 0.17 eV on average (53% of their mean), as an offset and not a factor, though changes within a host were good to 28%."], "members": [{"member": "(0/-1)", "note": "It lies on site 1 of O's 4 kinds (1 Hf and 2 Zr at a mean 2.11 Å in the crystal). -1 is never the stable charge. r²SCAN's rests on an extended curve.", "HSE06": 1.55, "DD-r²SCAN": 1.59, "HISS": 1.68, "r²SCAN": 1.28}, {"member": "(-2/-3)", "note": "It lies on site 2 of O's 4 kinds (2 Hf and 1 Zr at a mean 2.11 Å in the crystal). -2 is never the stable charge. Its own record has further notes. r²SCAN's rests on an extended curve.", "HSE06": 1.37, "DD-r²SCAN": 1.43, "HISS": 1.57, "r²SCAN": 1.05}], "agreement": {"margin": 0.03, "all methods": {"on_each_member's_sign": {"disagree": 0}, "on_each_pair's_order": {"disagree": 0}}, "DD-r²SCAN against HSE06": {"on_each_member's_sign": {"disagree": 0}, "on_each_pair's_order": {"disagree": 0}, "mean_difference": 0.05, "mean_absolute_difference_as_percent_of_the_mean_size": 3.4, "mean_absolute_difference_in_changes_between_members_as_percent_of_their_mean_size": 11.1}, "HISS against HSE06": {"on_each_member's_sign": {"disagree": 0}, "on_each_pair's_order": {"disagree": 0}, "mean_difference": 0.165, "mean_absolute_difference_as_percent_of_the_mean_size": 11.3, "mean_absolute_difference_in_changes_between_members_as_percent_of_their_mean_size": 38.9}, "r²SCAN against HSE06": {"on_each_member's_sign": {"disagree": 0}, "on_each_pair's_order": {"disagree": 0}, "mean_difference": -0.295, "mean_absolute_difference_as_percent_of_the_mean_size": 20.2, "mean_absolute_difference_in_changes_between_members_as_percent_of_their_mean_size": 27.8}}}, {"quantity": "the classical barrier to capturing an electron, in eV, where the level is in the gap and the curves give one under 2.5", "methods_and_checks": ["DFT, in supercells of 120 to 224 sites, with the screened hybrid HSE06, r²SCAN with 1/ε∞ of exact exchange (DD-r²SCAN), the middle-range hybrid HISS and plain r²SCAN. Each has its own band edges and its own curves, along the line between the two charges' minima. A small v is a vacancy. These missed their lab check: half of 16 in HSE06 were 0.12 to 2.3 eV where the measured activation energy is under 0.09, so a high one doesn't show that the real capture is slow."], "members": [{"member": "(0/-1)", "note": "It lies on site 1 of O's 4 kinds (1 Hf and 2 Zr at a mean 2.11 Å in the crystal). -1 is never the stable charge."}, {"member": "(-2/-3)", "note": "It lies on site 2 of O's 4 kinds (2 Hf and 1 Zr at a mean 2.11 Å in the crystal). -2 is never the stable charge. Its own record has further notes."}]}, {"quantity": "the classical barrier to capturing a hole, in eV, where the level is in the gap and the curves give one under 2.5", "methods_and_checks": ["DFT, in supercells of 120 to 224 sites, with the screened hybrid HSE06, r²SCAN with 1/ε∞ of exact exchange (DD-r²SCAN), the middle-range hybrid HISS and plain r²SCAN. Each has its own band edges and its own curves, along the line between the two charges' minima. A small v is a vacancy. These missed their lab check: half of 16 in HSE06 were 0.12 to 2.3 eV where the measured activation energy is under 0.09, so a high one doesn't show that the real capture is slow."], "members": [{"member": "(0/-1)", "note": "It lies on site 1 of O's 4 kinds (1 Hf and 2 Zr at a mean 2.11 Å in the crystal). -1 is never the stable charge. HSE06's, DD-r²SCAN's, HISS's and r²SCAN's rest on an extended curve.", "HSE06": 0.01, "DD-r²SCAN": 0.06, "HISS": 0.06, "r²SCAN": 0.01}, {"member": "(-2/-3)", "note": "It lies on site 2 of O's 4 kinds (2 Hf and 1 Zr at a mean 2.11 Å in the crystal). -2 is never the stable charge. Its own record has further notes. HSE06's, DD-r²SCAN's, HISS's and r²SCAN's rest on an extended curve.", "HSE06": 0.0, "DD-r²SCAN": 0.04, "HISS": 0.05, "r²SCAN": 0.0}], "agreement": {"margin": 0.03, "all methods": {"on_each_member's_sign": {"agree": 0, "disagree": 0}, "on_each_pair's_order": {"agree": 0, "disagree": 0}}, "DD-r²SCAN against HSE06": {"on_each_member's_sign": {"agree": 0, "disagree": 0}, "on_each_pair's_order": {"agree": 0, "disagree": 0}, "mean_difference": 0.045, "mean_absolute_difference_as_percent_of_the_mean_size": null, "mean_absolute_difference_in_changes_between_members_as_percent_of_their_mean_size": null}, "HISS against HSE06": {"on_each_member's_sign": {"agree": 0, "disagree": 0}, "on_each_pair's_order": {"agree": 0, "disagree": 0}, "mean_difference": 0.05, "mean_absolute_difference_as_percent_of_the_mean_size": null, "mean_absolute_difference_in_changes_between_members_as_percent_of_their_mean_size": null}, "r²SCAN against HSE06": {"on_each_member's_sign": {"agree": 0, "disagree": 0}, "on_each_pair's_order": {"agree": 0, "disagree": 0}, "mean_difference": 0.0, "mean_absolute_difference_as_percent_of_the_mean_size": null, "mean_absolute_difference_in_changes_between_members_as_percent_of_their_mean_size": null}}}]}